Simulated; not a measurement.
{"formula": "FrIF6", "space_group": "R-3", "property": "refractive index and optical absorption", "method": {"name": "r²SCAN with spin–orbit coupling, by independent particles, with the shift that would give HSE06's gap without the coupling, and without excitons, local fields or phonons", "program": "dft", "known_error": "In our tests it missed 15 measured gaps of compounds of Tl, Pb or Bi by 0.4 eV on average, mostly too low, and eight refractive indices were 4% too high."}, "notes": ["Each transition is smeared by 0.1 eV, which limits how well an onset is placed.", "The onsets rest on HSE06's gap, which is too narrow in such halides, and leave out excitons, which lower a real edge and so take back part of that error. In our tests on five, that gap lay from 1.5 eV under the measured edge of absorption to 0.3 above it.", "The remaining notes are on the crystal's structure and ground state.", "Nearly all the compounds of Fr from which the hull is built are copies of like elements' compounds, so a missing competing phase is likelier than usual.", "The gap of a halide in r²SCAN is typically 25 to 35% too narrow, by our tests.", "With spin–orbit coupling a gap in r²SCAN is usually too narrow, so it needn't be nearer the real one than the gap without."], "values": {"refractive_index_at_long_wavelengths": 1.66, "electronic_permittivity": 2.75, "refractive_index_at_589_nm": 1.69, "refractive_index_at_589_nm_by_polarisation": {"across c": 1.69, "along c": 1.7}, "birefringence_at_long_wavelengths": 0.008, "birefringence_at_589_nm": 0.005, "abbe_number": 25, "onset_of_direct_absorption_at_1_per_μm_eV": 4.82, "onset_above_band_gap_eV": 0.0, "onset_of_direct_absorption_at_10_per_μm_eV": 4.82, "direct_absorption_at_589_nm_per_μm": 0, "efficiency_of_an_ideal_solar_cell_0.5_μm_thick_by_direct_absorption_percent": 0.0}, "structure": {"cell": {"a": 8.112, "c": 8.378}, "sites": [["Fr", "3a", 0, 0, 0], ["I", "3b", 0, 0, 0.5], ["F", "18f", 0.0487, 0.2182, 0.6413]], "relaxed_in": "r²SCAN", "starting_structure": "a guess, made by putting other elements into another crystal's structure, with its cell estimated from like compounds, by learned potentials and a fit to DFT's volumes"}, "ground_state": {"method": "r²SCAN", "program": "dft", "energy_above_hull_meV_per_atom": 11, "magnetic_order": "none"}, "notes_on_the_results": {"notes": ["Every transition is moved up by 0.87 eV, which without the coupling would make the least direct gap 5.28 eV, as in HSE06. The coupling narrows r²SCAN's least direct gap by 0.46 eV, to 3.95 eV, which the shift makes 4.82 eV. It narrows r²SCAN's band gap by 0.46 eV, and the same change turns the 5.28 eV in HSE06 into 4.82 eV.", "Up to 12 eV, the mean ε₂, smoothed by 0.1 eV, has 5 peaks, of which the lowest in energy and the most prominent are 4.2 at 5.0 eV, 4.7 at 6.0 eV, 3.4 at 8.9 eV and 3.7 at 9.9 eV.", "Without the coupling, by the same functional and shift, absorption would reach 1 per μm at 5.28 eV, which is at its band gap of 5.28 eV; the index at 589 nm would be 1.68; the Abbe number would be 27.3; a film's efficiency would be 0.0%."]}, "run_times": {"this_property": ["r²SCAN single point (8 atoms, 81 k-points): 5 s on 4 vCPUs (Intel Xeon).", "HSE06 single point with band energies (8 atoms, 54 k-points, bands at 2 k-points): 19 s on 16 vCPUs (Intel Xeon).", "r²SCAN+SOC single point with band energies (8 atoms, 81 k-points, with a search for the band edges over many further k-points): 73 s on 16 vCPUs (Intel Xeon).", "r²SCAN+SOC single point with independent-particle optics (8 atoms, 81 k-points, 5,184-point k-mesh for the optics, 64 empty bands): 33 min on 16 vCPUs (Intel Xeon).", "r²SCAN single point with independent-particle optics (8 atoms, 81 k-points, 5,184-point k-mesh for the optics, 32 empty bands): 2.2 min on 16 vCPUs (Intel Xeon).", "r²SCAN single point with independent-particle optics (8 atoms, 5×5×5 k-mesh, 32 empty bands, k·p interpolation between the k-points): 4.1 min on 4 vCPUs (Intel Xeon).", "Together these used 10 vCPU-hours."]}}